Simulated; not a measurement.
{"formula": "Sr2RhIr2", "space_group": "Immm", "property": "phonon-limited electrical resistivity", "method": {"name": "An attempt at harmonic phonons and their coupling to the electrons by linear response in r²SCAN, without spin–orbit coupling, and then at the Boltzmann equation, whose result our own script scales to the converged plasma energy", "program": "dft", "known_error": "In our tests it gave 0.35 to 1.6 times the measured resistivities of 37 compounds, and typically 0.85 times."}, "notes": ["The remaining notes are on the crystal's structure and ground state.", "The magnetic orders were compared without spin–orbit coupling, which is strong on Rh, and can change which is lowest.", "r²SCAN can give a metal moments that are too large, or that the real one lacks, and can choose the wrong order."], "caution": "Some of these results are doubtful; see the notes after them.", "values": {"resistivity_300K_microohm_cm": null}, "structure": {"cell": {"a": 4.705, "b": 4.959, "c": 9.701}, "sites": [["Sr", "4i", 0, 0, 0.3078], ["Rh", "2b", 0, 0.5, 0.5], ["Ir", "4g", 0, 0.2536, 0]], "relaxed_in": "r²SCAN", "starting_structure": "a calculated one from the Alexandria database"}, "ground_state": {"method": "r²SCAN", "program": "dft", "energy_above_hull_meV_per_atom": 13, "magnetic_order": "antiferromagnetic"}, "notes_on_the_results": {"notes": ["No value is given. The ground state has moments, which a run in PBEsol didn't keep, and this calculation is of the crystal without them.", "The run's numbers follow all the same. They may be far off.", "The DFT code relaxed the crystal again in r²SCAN, where its volume is 0.2% smaller. Linear response gave its harmonic phonons and their coupling to the electrons, on a mesh that stands for a supercell 14 Å wide. The electrons' smearing of 0.4 eV, with which the phonons were calculated, can hide a weak charge-density wave. For the sums over the Fermi surface, the phonons and their coupling were interpolated onto a much denser mesh.", "By the Boltzmann equation, phonons give a perfect crystal 22.8 μΩ cm at 300 K, as the inverse of its mean conductivity. It is 18.9 along a, 13.0 along b and 454 along c.", "Carriers, in r²SCAN: a plasma energy of 5.52 eV, 1.01 states per eV per atom at the Fermi level, and a root mean square speed of 0.51 × 10⁶ m/s. The plasma energy is a root mean square over directions. It is 5.77 along a, 7.56 along b and 1.03 along c. The density of states is averaged over much less than 0.1 eV, and a mean over that range differs from it.", "Scattering: λ = 0.54, and λ_tr = 0.70 with each collision counted by how much it turns the current. Half of λ_tr comes from phonons under 9.9 meV. The lifetime, by Drude's formula, is 7.04 fs.", "In μΩ cm, the resistivity is 1207 λ_tr over the square of the plasma energy in eV, times 0.98 for how fully 300 K excites the phonons, and times 0.83 for the rest: the current favours the states that scatter least, and the bands change within kT of the Fermi level. With only the temperature and the phonons' excitation changed, as in Ziman's formula, it rises by 0.344% per K at 300 K, and falls to 4.73 μΩ cm at 77 K, where that formula errs high. Half of the resistivity at 77 K comes from phonons under 9.6 meV.", "The mean free path, weighted by the current, is 6.59 nm. A square wire 8 nm wide along b, the best of three directions at right angles, would have 14.9 μΩ cm, if its walls scatter every electron diffusely. Wires in other directions may differ: in our two tests on cubic metals, they gave up to 7% more in NiAl, and about twice as much in ReO₃.", "By Drude's formula, the resistivity is scaled from the plasma energy on the Fermi surface's mesh to the converged one. The mean free path isn't scaled, and its change with the mesh isn't given. With an eighth of the points on the mesh for the Fermi surface, the resistivity comes out 3% higher, and changes by up to 3% along single directions, and the wire's differs by 2%. The full mesh's density of states is within 3% of the converged one. The phonons' own mesh wasn't refined. At q = (0, 0.5, 0.5) and q = (0.5, 0, 0.5) in the reciprocal axes of the cell that is given, where a distortion would double the primitive cell, the phonons are merely interpolated, so an instability there could be missed.", "The Fermi level lies on a narrow peak, where the density of states is 38% above its mean over about 0.2 eV either way. The smeared phonons don't feel that peak, and scattering would wash it out, so λ may be too high. Spin fluctuations are left out, and if they are strong here they would add to the resistivity. Spin–orbit coupling is left out, which may matter with Ir."]}, "run_times": {"this_property": ["r²SCAN single point, 2 runs (5 atoms): 5 s (75 k-points) and 18 s (864 k-points) on 4 vCPUs (Intel Xeon).", "r²SCAN relaxation (5 atoms, 320 k-points, 5 steps): 15 s on 4 vCPUs (Intel Xeon).", "r²SCAN relaxation (5 atoms, 864 k-points, 4 steps): 13 s on 16 vCPUs (Intel Xeon).", "r²SCAN DFPT electron–phonon coupling with its ground state, Boltzmann resistivity and Eliashberg equations (5 atoms, 128 k-points, 16-point q-mesh, 3,456-point fine k- and q-mesh): 2.1 h on 16 vCPUs (Intel Xeon).", "Together these used 33 vCPU-hours."]}}